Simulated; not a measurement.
{"formula": "K2Mg(SeO4)2·6H2O", "space_group": "P2_1/c", "property": "relaxed structure and formation energy", "method": {"name": "r²SCAN", "program": "dft", "known_error": "On oxides and halides in our tests, it missed measured formation enthalpies by 0.07 eV per atom and volumes by 1% on average. Its competing phases and elements may have used any of our builds. Put on one zero, their energies agreed within 0.13 meV per atom in nine of ten, but about one magnetic run in fifty ended in another state."}, "notes": ["A learned potential took the relaxation's first steps, and DFT finished it. No distortion of lower symmetry was looked for, except any that an order of spins or orbitals brings, so the crystal may be unstable against one.", "The hull is built from a list of measured and predicted phases of these elements, in the same method. Most of those were relaxed by a learned potential and then loosely by DFT, which in a few left the potential's cell as it was.", "The formation energy leaves out zero-point energy, which matters with so much hydrogen.", "A label such as H1 counts that element's sites, in the structure's order.", "Our list of phases has no other structure of this formula, so none was compared.", "The gap in r²SCAN is typically 20 to 30% too narrow, by our tests."], "structure": {"cell": {"a": 6.249, "b": 12.328, "c": 9.193, "beta": 103.82}, "sites": [["K", "4e", 0.3368, 0.1624, 0.6365], ["Mg", "2a", 0, 0, 0], ["H", "4e", 0.0028, 0.1883, 0.8597], ["H", "4e", 0.0739, 0.5991, 0.7629], ["H", "4e", 0.097, 0.1225, 0.2488], ["H", "4e", 0.3185, 0.0821, 0.2144], ["H", "4e", 0.3381, 0.5576, 0.3962], ["H", "4e", 0.3399, 0.6401, 0.5269], ["Se", "4e", 0.2788, 0.6339, 0.087], ["O", "4e", 0.035, 0.6747, 0.107], ["O", "4e", 0.0305, 0.1129, 0.8344], ["O", "4e", 0.1683, 0.1065, 0.1673], ["O", "4e", 0.254, 0.5712, 0.9265], ["O", "4e", 0.2899, 0.5675, 0.4894], ["O", "4e", 0.3927, 0.55, 0.2234], ["O", "4e", 0.4457, 0.7387, 0.0951]], "relaxed_in": "r²SCAN", "before_relaxation": {"source": "a calculated one from the Materials Project", "space_group": "P2_1/c", "cell": {"a": 6.32, "b": 12.582, "c": 9.321, "beta": 104.22}, "sites": [["K", "4e", 0.3407, 0.1594, 0.6348], ["Mg", "2a", 0, 0, 0], ["H", "4e", 0.0143, 0.1822, 0.8628], ["H", "4e", 0.0612, 0.5959, 0.7637], ["H", "4e", 0.0956, 0.1251, 0.2404], ["H", "4e", 0.3187, 0.0838, 0.2069], ["H", "4e", 0.3373, 0.5553, 0.4012], ["H", "4e", 0.3429, 0.6396, 0.5302], ["Se", "4e", 0.2727, 0.6374, 0.0886], ["O", "4e", 0.0293, 0.6791, 0.1116], ["O", "4e", 0.0417, 0.1083, 0.8357], ["O", "4e", 0.1676, 0.1081, 0.1602], ["O", "4e", 0.2419, 0.5751, 0.9267], ["O", "4e", 0.2938, 0.5666, 0.4951], ["O", "4e", 0.3907, 0.5529, 0.2248], ["O", "4e", 0.4426, 0.741, 0.095]]}}, "values": {"formation_energy_eV_per_atom": -1.28, "energy_above_hull_meV_per_atom": 0, "cohesive_energy_eV_per_atom": 3.74, "band_gap_eV": 4.95, "gap_is_direct": true, "least_direct_gap_eV": 4.95, "density_g_per_cm3": 2.4, "volume_Å3_per_atom": 11.09, "magnetic_order": "none", "dimensions_of_bonding": 3, "is_polar": false, "nearest_neighbours_Å": {"H–O": 0.98, "Se–O": 1.64, "Mg–O": 2.02, "K–O": 2.74}, "neighbours": {"K": "8 O at 2.74 to 3.44 Å [2 more O at 3.77 to 3.85 Å]", "Mg": "6 O (2 at 2.02, 2 at 2.10 and 2 at 2.11 Å) [MgO₆ octahedron]", "H1, H2, H5 and H6": "1 O at 0.98 to 0.99 Å, facing 1 O at 1.68 to 1.74 Å (O–H···O 173 to 178°)", "H3 and H4": "1 O at 0.98 Å, facing 1 O at 1.80 to 1.84 Å (O–H···O 170 to 171°)", "Se": "4 O (1 at 1.64, 2 at 1.65 and 1 at 1.66 Å) [SeO₄ tetrahedron]", "O1 and O6": "1 Se at 1.65 to 1.66 Å and 1 K at 2.74 to 2.82 Å", "O2 and O3": "2 H at 0.98 to 0.99 Å (105 to 107° apart), 1 Mg at 2.10 to 2.11 Å and 1 K at 3.00 to 3.07 Å", "O4": "1 Se at 1.64 Å and 2 K at 2.97 and 3.44 Å", "O5": "2 H at 0.98 Å (106° apart) and 1 Mg at 2.02 Å", "O7": "1 Se at 1.65 Å and 2 K at 2.80 and 2.94 Å"}, "shortest_distances_of_other_pairs_Å": {"K–Se": 3.53}, "lowest_mixture_of_other_formulas": [{"formula": "MgSeO4·5H2O", "space_group": "P-1", "share_of_atoms": 0.677, "formation_energy_eV_per_atom": -1.21, "structure_is_by_analogy": true}, {"formula": "K2SeO4", "space_group": "Pnma", "share_of_atoms": 0.226, "formation_energy_eV_per_atom": -1.55, "structure_is_from": "the Materials Project"}, {"formula": "H2O", "space_group": "Cmc2_1", "share_of_atoms": 0.097, "formation_energy_eV_per_atom": -1.045, "structure_is_from": "the Materials Project"}], "energy_above_that_mixture_meV_per_atom": -10}, "measured": ["Measured at 295 K: a = 6.251 Å, b = 12.421 Å, c = 9.264 Å and β = 104.29° (Zeitschrift für Kristallographie - New Crystal Structures, 2009; COD 8103018). The relaxed volume is 1.3% smaller. In the measured cell, the relaxed fractional coordinates put every atom but H within 0.08 Å of its measured place, and every H within 0.34 Å. A measured place of H is often rough, above all where it was found with X-rays, which hardly see H and put it too near the atom that it is bonded to.", "Measured: density 2.3645 g/cm³ (293 K).", "Measured: density 2.36 g/cm³."], "notes_on_the_results": {"notes": ["The formation energy is relative to bcc K, hcp Mg, H₂ molecules, trigonal Se and O₂ molecules.", "The relaxed crystal is itself among the listed phases, one from the Materials Project, and the Materials Project or the COD lists a sample in its space group.", "No moments survive from a start with parallel spins.", "The band gap is direct, at Γ. The valence bands are as high at a point near k = (0.37, 0.17, −0.3), to within 0.01 eV. Here k is in the reciprocal axes of the conventional cell."]}, "run_times": {"relaxation_and_ground_state": ["The learned potential PET-MAD, first guess at the structure, which DFT may not use (62 atoms): 17 s on 4 vCPUs (AMD EPYC).", "r²SCAN single point, 2 runs (62 atoms): 12 s (12 k-points, spin-polarised) and 20 s (63 k-points) on 16 vCPUs (AMD EPYC).", "r²SCAN relaxation (62 atoms, 12 k-points, 5 steps): 15 s on 16 vCPUs (AMD EPYC).", "r²SCAN single point with band energies, 2 runs (62 atoms, 12 k-points): 15 s (bands at 22 k-points) and 40 s (bands at 69 k-points) on 16 vCPUs.", "Together these used 28 vCPU-minutes."]}}